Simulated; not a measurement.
{"formula": "InGaRhS4", "space_group": "Imma", "property": "band gap", "method": {"name": "HSE06, without phonons or spin–orbit coupling, but for the values that name the coupling", "program": "dft", "known_error": "In our tests HSE06 closed several narrow gaps, of up to 0.3 eV, and an optical one of 0.75 eV. A zero can also be false where the real crystal has a lower symmetry."}, "notes": ["The calculation keeps the crystal's symmetry, so it could miss a gap that needs orbitals or charges to order, or atoms to pair."], "values": {"band_gap_eV": 0.0, "band_gap_with_spin_orbit_eV": 0.0}, "structure": {"cell": {"a": 7.304, "b": 7.483, "c": 10.125}, "sites": [["In", "4a", 0, 0, 0], ["Ga", "4e", 0, 0.25, 0.6334], ["Rh", "4c", 0.25, 0.25, 0.25], ["S", "8h", 0, 0.0353, 0.2531], ["S", "8i", 0.2479, 0.25, 0.0126]], "relaxed_in": "r²SCAN", "starting_structure": "a calculated one from the Alexandria database"}, "ground_state": {"method": "r²SCAN", "program": "dft", "energy_above_hull_meV_per_atom": 84, "band_gap_eV": 0.0, "magnetic_order": "none"}, "notes_on_the_results": {"notes": ["When HSE06 is made self-consistent with spin–orbit coupling, there is still no gap."]}, "run_times": {"this_property": ["HSE06 single point with band energies (14 atoms, 4×4×4 k-mesh, bands at 5 k-points): 32 s on 16 vCPUs (AMD EPYC).", "HSE06 single point (14 atoms, 4×4×4 k-mesh): 19 s on 16 vCPUs (AMD EPYC).", "r²SCAN+SOC single point with band energies (14 atoms, 5×5×5 k-mesh, with a search for the band edges over many further k-points): 20 s on 16 vCPUs (AMD EPYC).", "HSE06+SOC single point with band energies (14 atoms, 4×4×4 k-mesh, bands at 1 k-point): 2.7 min on 32 vCPUs (AMD EPYC).", "Together these used 1.7 vCPU-hours."]}}